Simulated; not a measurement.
{"material": "ErH₂ on Ge(110)", "family": "metallic compounds on silicon and germanium", "design": {"semiconductor": "Ge", "face": "(110)", "contact": "ErH2"}, "name": "ErH₂ on Ge(110)", "semiconductor": "Ge", "semiconductor_face": "(110)", "contact": "ErH2", "contact_structure": "relaxed from COD 9009012", "contact_space_group": "Fm-3m", "spin": "none, so any magnetic order is left out", "terminating_element": null, "segregated_element": null, "method": "Periodic cells of alternating semiconductor and contact, each with two interfaces and its own orientation of the contact, which takes the strain. The learned potential PET-MAD chose each cell's endings and arrangement. Our DFT code then relaxed all but the semiconductor's middle in r²SCAN (PAW, 480 eV). A barrier joins r²SCAN's Fermi level to the bulk's HSE06 band edges through the electrostatic potential in that middle, with spin–orbit coupling in the valence edge. It and the interface energy are means of the cell's two interfaces. The interface energy is against the bulk semiconductor and the strained contact, whose strain energy is the learned potential's, at the chemical potentials given, which are in the middle of any range that is left free, and against the pure element for any added atoms. That with no reservoir has each cell at the potentials that favour it least, of those that the two crystals allow. A relaxation has settled once its forces are under 0.12 eV/Å and the next step promises under 0.03 eV, or once they are under 0.35 eV/Å and two steps have gained under 0.03 eV.", "check_against_measurements": {"summary": "This method failed its comparison with measurements on such contacts. Against published barriers of 12 compound contacts on Si and Ge, half of them sputtered nitrides and most with one reading, it was 0.30 eV off (root mean square). The difference between two contacts was 0.36 eV off, which is worse than the 0.26 eV of predicting none, and had the right sign in only 7 of 18 pairs that differ by 0.2 eV or more. Three of the nitrides, including the worst miss, had an amorphous layer at the interface, which the calculation lacks, but it fails without them too. SiGe and interface energies are unchecked. So these values are this method's, and aren't known to be a real contact's.", "properties": {}}, "known_limit": "In the comparison with measurements, six of the seven contacts on Ge whose electron barriers were calculated under 0.35 eV measure 0.49 to 0.60 eV. So a low calculated electron barrier on Ge, or a high one for holes, is probably not a real contact's. Where our DFT code holds a lanthanide's 4f shell in the core, it uses pslibrary's PAW files with an added f projector. That projector was set by agreement with VASP, so a repeat in VASP isn't wholly independent.", "notes": ["with one cell, the barrier is that of the arrangement found, and another search could give a different one", "the 4f electrons of Er are held in the core, as for a trivalent atom", "every interface is clean and at 0 K; the search lets the outer 3 to 4 Å of each crystal mix, which for a reactive metal can take up most or all of the contact, as that may be only 11 Å thick", "the search is short and can miss the lowest arrangement, and the barriers have no image lowering or band bending", "the k-mesh is shifted to leave out the zone's centre, so states at a band's very edge aren't sampled; a negative barrier means that the Fermi level lies in the band, and its size is rough", "VASP supplied the band edges' small steps from the k-mesh to the true extrema, and the spin–orbit shift", "the learned potential was given Y in place of Er"], "electron_barrier_eV": 0.49, "hole_barrier_eV": 0.16, "hse06_band_gap_eV": 0.65, "interface_energy_J_per_m2": 0.5, "interface_energy_with_no_reservoir_J_per_m2": 1.07, "values_are": "means over the cells", "cells_without_a_result": 0, "barrier_standard_error_eV": 0.14, "barrier_standard_error_is": "from the 0.14 eV by which such a contact's cells usually scatter", "chemical_potentials_against_the_elements_eV": {"Ge": 0.0, "Er": -1.21, "H": -0.61}, "cells": [{"contact_face": "(110)", "contact_strains_percent": [-3.6, -3.6], "area_angstrom2": 68.3, "formula": "H52Er30Ge77", "electron_barrier_eV": 0.49, "hole_barrier_eV": 0.16, "interface_energy_J_per_m2": 0.5, "k_mesh": [4, 4, 1], "largest_force_eV_per_angstrom": 0.062, "relaxation_settled": true, "thickest_mixed_layer_angstrom": 1.3, "contact_atoms": 82, "contact_atoms_over_3.6_angstrom_from_the_semiconductors": 43, "structure_from_the_learned_potential": {"lattice_angstrom": [[4.013, 5.676, 0.0], [-8.027, 5.676, 0.0], [-0.533, 4.099, 39.503]], "species": ["Er", "H", "Er", "Er", "H", "H", "H", "H", "H", "Er", "H", "H", "H", "H", "H", "H", "Er", "Er", "Er", "Er", "Ge", "Ge", "Ge", "Ge", "Ge", "Ge", "Ge", "Ge", "Ge", "Ge", "Ge", "Ge", "Ge", "Ge", "Ge", "Ge", "Ge", "Ge", "Ge", "Ge", "Ge", "Ge", "Ge", "Ge", "Ge", "Ge", "Ge", "Ge", "Ge", "Ge", "Ge", "Ge", "Ge", "Ge", "Ge", "Ge", "Ge", "Ge", "Ge", "Ge", "Ge", "Ge", "Ge", "Ge", "Ge", "Ge", "Ge", "Ge", "Ge", "Ge", "Ge", "Ge", "Ge", "Ge", "Ge", "Ge", "Ge", "Ge", "Ge", "Ge", "Ge", "Ge", "Ge", "Ge", "Ge", "Ge", "Ge", "Ge", "Ge", "Ge", "Ge", "Ge", "Ge", "Ge", "Ge", "Er", "Er", "Ge", "Ge", "H", "H", "H", "Er", "H", "Er", "Er", "Er", "H", "H", "H", "H", "Er", "Er", "H", "H", "H", "H", "Er", "Er", "H", "H", "H", "H", "Er", "Er", "Er", "Er", "H", "H", "H", "H", "H", "H", "H", "H", "Er", "Er", "Er", "Er", "H", "H", "H", "H", "H", "H", "H", "H", "Er", "Er", "Er", "Er", "H", "H", "H", "H", "H", "H", "H", "H"], "cartesian_positions_angstrom": [[0.648, 5.076, -15.266], [0.679, 7.203, -15.266], [-1.327, 2.272, -15.265], [-5.343, 5.087, -15.249], [-1.375, 4.421, -15.255], [-5.314, 7.229, -15.226], [-3.359, 10.063, -15.22], [-3.293, 5.758, -15.226], [2.717, 5.751, -15.193], [-3.278, 7.926, -15.192], [-1.216, 8.595, -15.184], [0.773, 2.908, -15.157], [-3.147, 3.541, -14.567], [-1.317, 6.511, -14.498], [-7.138, 6.351, -14.483], [-5.05, 9.138, -14.318], [-2.417, 5.12, -13.271], [-0.104, 7.796, -13.271], [3.655, 5.142, -13.235], [-6.247, 7.804, -13.201], [0.405, 4.694, -12.39], [-1.196, 2.492, -12.348], [-5.232, 4.754, -12.347], [-2.769, 8.254, -12.19], [-4.83, 9.113, -11.066], [0.097, 5.727, -10.18], [-2.06, 6.996, -10.155], [-4.105, 5.526, -10.146], [-1.91, 1.526, -10.125], [-0.002, -0.028, -10.062], [-5.926, 7.167, -9.969], [-2.038, 8.444, -8.09], [0.02, 4.32, -8.087], [-4.04, 4.202, -8.061], [-1.978, 2.868, -8.054], [-3.998, 9.948, -8.009], [2.006, 2.873, -7.959], [-2.007, 7.095, -6.02], [-6.02, 7.095, -6.02], [2.007, 7.095, -6.02], [-4.013, 5.676, -6.02], [-8.027, 5.676, -6.02], [0.0, 5.676, -6.02], [-4.013, 4.257, -4.013], [-4.013, 9.932, -4.013], [0.0, 4.257, -4.013], [-2.007, 8.514, -4.013], [-6.02, 8.514, -4.013], [-2.007, 2.838, -4.013], [-2.007, 7.095, -2.007], [-6.02, 7.095, -2.007], [2.007, 7.095, -2.007], [-4.013, 5.676, -2.007], [-8.027, 5.676, -2.007], [0.0, 5.676, -2.007], [-4.013, 4.257, 0.0], [-4.013, 9.932, 0.0], [0.0, 4.257, 0.0], [-2.007, 8.514, 0.0], [-6.02, 8.514, 0.0], [-2.007, 2.838, 0.0], [-2.007, 7.095, 2.007], [-6.02, 7.095, 2.007], [2.007, 7.095, 2.007], [-4.013, 5.676, 2.007], [-8.027, 5.676, 2.007], [0.0, 5.676, 2.007], [-4.013, 4.257, 4.013], [-4.013, 9.932, 4.013], [0.0, 4.257, 4.013], [-2.007, 8.514, 4.013], [-6.02, 8.514, 4.013], [-2.007, 2.838, 4.013], [-2.007, 7.095, 6.02], [-6.02, 7.095, 6.02], [2.007, 7.095, 6.02], [-4.013, 5.676, 6.02], [-8.027, 5.676, 6.02], [0.0, 5.676, 6.02], [-4.052, 9.876, 7.948], [-1.989, 8.538, 7.999], [1.945, 2.819, 8.047], [-3.973, 4.267, 8.067], [-0.013, 4.302, 8.069], [-1.974, 2.811, 8.073], [-3.859, 11.193, 9.964], [-4.076, 5.815, 9.986], [2.091, 7.014, 10.098], [-2.095, 7.388, 10.154], [-6.059, 7.274, 10.161], [-0.003, 5.702, 10.146], [-3.056, 9.365, 11.679], [-4.976, 5.073, 12.198], [-1.846, 2.708, 12.194], [0.302, 4.267, 12.202], [-2.093, 5.94, 12.635], [0.514, 1.06, 12.692], [-3.771, 3.455, 13.695], [2.092, 3.436, 13.804], [-2.806, 7.01, 14.428], [-6.958, 5.749, 14.617], [-1.017, 5.74, 14.621], [-2.883, 9.205, 14.653], [-0.684, 1.307, 14.666], [1.172, 6.307, 14.67], [-4.858, 6.377, 14.861], [-0.856, 3.519, 14.905], [-5.535, 4.651, 15.851], [-4.095, 8.01, 15.991], [-2.154, 2.229, 15.997], [0.326, 4.862, 16.143], [-1.835, 6.343, 16.624], [0.138, 0.692, 16.644], [-1.915, 8.468, 16.623], [-3.794, 9.926, 16.631], [0.164, 7.017, 16.645], [2.142, 5.709, 16.652], [-3.866, 3.494, 16.66], [2.155, 3.541, 16.702], [-3.864, 5.693, 16.737], [-5.867, 7.014, 16.741], [0.103, 2.805, 16.783], [-1.838, 4.23, 16.778], [1.151, 6.353, 18.594], [-2.857, 9.188, 18.579], [-0.856, 3.516, 18.65], [-4.863, 6.349, 18.633], [-4.824, 4.191, 18.549], [-0.807, 1.351, 18.564], [-2.803, 7.024, 18.537], [1.193, 4.2, 18.585], [-0.909, 5.686, 18.542], [-4.904, 8.512, 18.569], [-2.906, 2.833, 18.566], [-6.925, 5.68, 18.559], [2.16, 3.514, 20.477], [-1.851, 6.352, 20.464], [0.15, 0.672, 20.479], [-3.864, 3.506, 20.47], [0.203, 7.023, 20.469], [-3.816, 9.867, 20.451], [-1.818, 4.196, 20.495], [-5.83, 7.032, 20.485], [0.109, 2.832, 20.499], [-3.9, 5.669, 20.481], [2.109, 5.679, 20.471], [-1.905, 8.515, 20.45], [-4.863, 6.35, 22.336], [-0.856, 3.506, 22.353], [-2.864, 9.189, 22.316], [1.166, 6.348, 22.347], [1.191, 4.194, 22.394], [-2.818, 7.034, 22.378], [-0.798, 1.349, 22.428], [-4.833, 4.195, 22.379], [-6.912, 5.674, 22.411], [-2.903, 2.828, 22.396], [-4.911, 8.509, 22.388], [-0.888, 5.67, 22.392]]}, "structure_relaxed_in_r2scan": {"lattice_angstrom": [[4.013, 5.676, 0.0], [-8.027, 5.676, 0.0], [-0.515, 4.092, 39.118]], "species": ["Er", "H", "Er", "Er", "H", "H", "H", "H", "H", "Er", "H", "H", "H", "H", "H", "H", "Er", "Er", "Er", "Er", "Ge", "Ge", "Ge", "Ge", "Ge", "Ge", "Ge", "Ge", "Ge", "Ge", "Ge", "Ge", "Ge", "Ge", "Ge", "Ge", "Ge", "Ge", "Ge", "Ge", "Ge", "Ge", "Ge", "Ge", "Ge", "Ge", "Ge", "Ge", "Ge", "Ge", "Ge", "Ge", "Ge", "Ge", "Ge", "Ge", "Ge", "Ge", "Ge", "Ge", "Ge", "Ge", "Ge", "Ge", "Ge", "Ge", "Ge", "Ge", "Ge", "Ge", "Ge", "Ge", "Ge", "Ge", "Ge", "Ge", "Ge", "Ge", "Ge", "Ge", "Ge", "Ge", "Ge", "Ge", "Ge", "Ge", "Ge", "Ge", "Ge", "Ge", "Ge", "Ge", "Ge", "Ge", "Ge", "Er", "Er", "Ge", "Ge", "H", "H", "H", "Er", "H", "Er", "Er", "Er", "H", "H", "H", "H", "Er", "Er", "H", "H", "H", "H", "Er", "Er", "H", "H", "H", "H", "Er", "Er", "Er", "Er", "H", "H", "H", "H", "H", "H", "H", "H", "Er", "Er", "Er", "Er", "H", "H", "H", "H", "H", "H", "H", "H", "Er", "Er", "Er", "Er", "H", "H", "H", "H", "H", "H", "H", "H"], "cartesian_positions_angstrom": [[0.601, 5.096, -15.178], [0.685, 7.189, -15.144], [-1.364, 2.264, -15.181], [-5.38, 5.113, -15.131], [-1.385, 4.4, -15.099], [-5.319, 7.23, -15.06], [-3.362, 10.05, -15.012], [-3.351, 5.788, -15.09], [2.653, 5.767, -15.064], [-3.307, 7.932, -15.088], [-1.259, 8.62, -15.048], [0.71, 2.941, -15.039], [-3.209, 3.574, -14.545], [-1.331, 6.498, -14.48], [-7.233, 6.404, -14.51], [-5.163, 9.198, -14.254], [-2.465, 5.147, -13.228], [-0.123, 7.811, -13.246], [3.592, 5.162, -13.158], [-6.323, 7.85, -13.141], [0.289, 4.666, -12.346], [-1.236, 2.514, -12.306], [-5.273, 4.727, -12.283], [-2.677, 8.234, -12.13], [-4.752, 9.024, -11.11], [0.108, 5.712, -10.126], [-2.054, 6.95, -10.083], [-4.141, 5.522, -10.099], [-1.888, 1.503, -10.096], [0.025, -0.055, -10.116], [-5.928, 7.172, -9.974], [-2.039, 8.451, -8.062], [0.045, 4.298, -8.051], [-4.029, 4.182, -8.039], [-1.961, 2.866, -8.045], [-3.981, 9.965, -8.031], [2.033, 2.87, -7.967], [-2.007, 7.095, -6.02], [-6.02, 7.095, -6.02], [2.007, 7.095, -6.02], [-4.013, 5.676, -6.02], [-8.027, 5.676, -6.02], [0.0, 5.676, -6.02], [-4.013, 4.257, -4.013], [-4.013, 9.932, -4.013], [0.0, 4.257, -4.013], [-2.007, 8.514, -4.013], [-6.02, 8.514, -4.013], [-2.007, 2.838, -4.013], [-2.007, 7.095, -2.007], [-6.02, 7.095, -2.007], [2.007, 7.095, -2.007], [-4.013, 5.676, -2.007], [-8.027, 5.676, -2.007], [0.0, 5.676, -2.007], [-4.013, 4.257, 0.0], [-4.013, 9.932, 0.0], [0.0, 4.257, 0.0], [-2.007, 8.514, 0.0], [-6.02, 8.514, 0.0], [-2.007, 2.838, 0.0], [-2.007, 7.095, 2.007], [-6.02, 7.095, 2.007], [2.007, 7.095, 2.007], [-4.013, 5.676, 2.007], [-8.027, 5.676, 2.007], [0.0, 5.676, 2.007], [-4.013, 4.257, 4.013], [-4.013, 9.932, 4.013], [0.0, 4.257, 4.013], [-2.007, 8.514, 4.013], [-6.02, 8.514, 4.013], [-2.007, 2.838, 4.013], [-2.007, 7.095, 6.02], [-6.02, 7.095, 6.02], [2.007, 7.095, 6.02], [-4.013, 5.676, 6.02], [-8.027, 5.676, 6.02], [0.0, 5.676, 6.02], [-4.039, 9.893, 7.981], [-1.986, 8.539, 8.017], [1.966, 2.818, 8.056], [-3.971, 4.278, 8.086], [-0.005, 4.298, 8.072], [-1.977, 2.812, 8.084], [-3.859, 11.215, 10.021], [-4.042, 5.843, 10.013], [2.077, 7.029, 10.136], [-2.067, 7.413, 10.206], [-6.04, 7.302, 10.201], [0.005, 5.666, 10.182], [-2.97, 9.428, 11.757], [-4.931, 5.148, 12.233], [-1.87, 2.727, 12.239], [0.312, 4.236, 12.252], [-2.068, 5.93, 12.657], [0.547, 1.112, 12.696], [-3.866, 3.384, 13.698], [2.085, 3.393, 13.92], [-2.84, 6.989, 14.43], [-6.94, 5.75, 14.603], [-1.021, 5.738, 14.667], [-2.926, 9.195, 14.714], [-0.69, 1.294, 14.713], [1.172, 6.288, 14.687], [-4.861, 6.346, 14.888], [-0.864, 3.513, 14.892], [-5.604, 4.687, 15.947], [-4.012, 7.903, 16.09], [-2.156, 2.244, 15.972], [0.269, 4.859, 16.215], [-1.83, 6.329, 16.647], [0.136, 0.692, 16.662], [-1.885, 8.435, 16.554], [-3.843, 9.932, 16.581], [0.15, 7.023, 16.56], [2.15, 5.7, 16.59], [-3.871, 3.488, 16.659], [2.131, 3.547, 16.739], [-3.842, 5.658, 16.67], [-5.882, 7.033, 16.681], [0.095, 2.791, 16.703], [-1.854, 4.222, 16.688], [1.148, 6.352, 18.541], [-2.863, 9.186, 18.53], [-0.861, 3.511, 18.588], [-4.87, 6.347, 18.574], [-4.835, 4.193, 18.467], [-0.826, 1.362, 18.474], [-2.826, 7.03, 18.462], [1.164, 4.212, 18.528], [-0.902, 5.67, 18.473], [-4.892, 8.491, 18.504], [-2.898, 2.823, 18.477], [-6.906, 5.66, 18.473], [2.153, 3.513, 20.339], [-1.854, 6.354, 20.328], [0.144, 0.674, 20.331], [-3.868, 3.503, 20.331], [0.184, 7.031, 20.339], [-3.836, 9.877, 20.323], [-1.833, 4.204, 20.364], [-5.85, 7.042, 20.348], [0.119, 2.82, 20.363], [-3.888, 5.655, 20.343], [2.12, 5.664, 20.338], [-1.896, 8.503, 20.32], [-4.872, 6.357, 22.109], [-0.852, 3.506, 22.137], [-2.871, 9.191, 22.096], [1.158, 6.345, 22.122], [1.178, 4.196, 22.19], [-2.836, 7.048, 22.169], [-0.818, 1.361, 22.243], [-4.864, 4.21, 22.166], [-6.91, 5.668, 22.217], [-2.881, 2.807, 22.203], [-4.909, 8.502, 22.198], [-0.873, 5.655, 22.18]]}}], "notes_on_the_results": {"notes": ["the search could add or remove atoms at the chemical potentials given, as if from a reservoir, and the interface energy includes what that gained; had the two crystals been their only source, with pure elements left over, the same cells would give 1.07 J/m², or less if those elements reacted in turn"]}, "run_times": ["structure search with the learned potential PET-MAD (159 atoms): 1,110 s on 16 vCPUs (AMD EPYC).", "r²SCAN relaxation in our DFT code (159 atoms): 228 s on 16 vCPUs (AMD EPYC).", "r²SCAN single point in our DFT code (159 atoms): 829 s on 16 vCPUs (AMD EPYC)."]}